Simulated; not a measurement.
{"formula": "FeRh3Ir12", "space_group": "P4/mmm", "property": "magnetic ground state among collinear orders", "method": {"name": "r²SCAN", "program": "dft", "known_error": "On metals of V to Ni other than oxides and halides in our tests, it told rightly whether a magnet has a net moment or is an antiferromagnet in 82 of 96, made strong magnets' net moments 14% too large on average, and gave moments to 13 of 22 that have no magnetic order. Its competing phases and elements may have used any of our builds. Put on one zero, their energies agreed within 0.13 meV per atom in nine of ten, but about one magnetic run in fifty ended in another state."}, "notes": ["The moments are spins alone, and a site's is that within a sphere whose radius is about 0.4 of its atom's shortest bond.", "A label such as Rh1 counts that element's sites, in the structure's order.", "The values with spin–orbit coupling rest on a further run, with no atom moved and the spins started along c. All the others leave it out.", "r²SCAN puts the magnetic metals Cr, Fe and Co too low in energy beside many of their compounds, so one that has been made can seem unstable, most of all where that element is among its competing phases.", "Plain r²SCAN's moments in the antiferromagnetic metals that we tested were about right where the measured ones are large, but 1 to 2 μB too high where those are about 2 μB or less. Plain r²SCAN also gives moments, small or large, to many metals that have no magnetic order."], "caution": "Some of these results are doubtful; see the notes after them.", "values": {"magnetic_order": "antiferromagnetic", "kind_of_order_is_decided_in_this_method": true, "net_moment_μB_per_formula_unit": 0.0, "site_moments_μB": {"Fe": [3.21, -3.21], "Rh1": [0.08, -0.08]}, "with_spin_orbit": {"sizes_of_spin_moments_μB": {"Fe": 3.2}}, "without_it_on_the_same_k_points": {"sizes_of_spin_moments_μB": {"Fe": 3.23}}, "list_of_orders": [{"order": "the ground state's order (spins opposed in half of the Fe–Fe pairs at 3.83 Å and none at 15.28 Å)", "energy_meV_per_magnetic_atom": -60}, {"order": "spins opposed in half of the Fe–Fe pairs at 3.83 Å and all at 15.28 Å", "energy_meV_per_magnetic_atom": -59}, {"order": "parallel spins", "energy_meV_per_magnetic_atom": 0}, {"order": "spins opposed in none of the Fe–Fe pairs at 3.83 Å and all at 15.28 Å", "energy_meV_per_magnetic_atom": 6.6}, {"order": "spins opposed in all of the Fe–Fe pairs at 3.83 Å and all at 15.28 Å", "energy_meV_per_magnetic_atom": 52}]}, "structure": {"cell": {"a": 3.826, "c": 15.303}, "sites": [["Fe", "1a", 0, 0, 0], ["Rh", "1b", 0, 0, 0.5], ["Rh", "2g", 0, 0, 0.2501], ["Ir", "1c", 0.5, 0.5, 0], ["Ir", "1d", 0.5, 0.5, 0.5], ["Ir", "2h", 0.5, 0.5, 0.2491], ["Ir", "4i", 0, 0.5, 0.1238], ["Ir", "4i", 0, 0.5, 0.3743]], "relaxed_in": "r²SCAN", "starting_structure": "a calculated one from the Alexandria database"}, "ground_state": {"method": "r²SCAN", "program": "dft", "energy_above_hull_meV_per_atom": 20}, "notes_on_the_results": {"notes": ["By their coarse meshes of k-points, the list's energies can be several meV off.", "Spins are opposed in half of the Fe–Fe pairs at 3.83 Å and in all at 5.41 Å. The spins form alternating (100) layers, 3.8 Å apart.", "This is the lowest state found from seven collinear starts. The list's distances and energies, per Fe, are from rougher runs with fewer k-points, on the structure relaxed from parallel spins. With the two compared states relaxed and with the full k-points, this state lies 67 meV per Fe below parallel spins. The list leaves out further states, from +61 up."]}}